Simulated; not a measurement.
{"material": "amorphous Ti₀.₇Sr₀.₃O₁.₂₄N₀.₃₁ on 4H-SiC", "family": "amorphous insulators on GaN and silicon carbide", "design": {"channel": "4H-SiC", "host": "Ti", "guest": "Sr", "share": 0.3, "nitrogen": 0.2}, "what": "one periodic stack of amorphous Ti₀.₇Sr₀.₃O₁.₂₄N₀.₃₁ and 4H-SiC(0001), with two interfaces", "formula": "Sr12Ti28C120H24N14O59Si120", "method": "Quenched from the melt with the learned potential PET-MAD, and partly relaxed in r²SCAN with the channel's inner planes held. The barriers use this stack's line-up, HSE06 edges for the channel, and dielectric-dependent PBE0 edges for the vibrating glass. The channel is two mirrored halves, whose backs are capped with hydrogen and face each other across a gap.", "check_against_measurements": {"summary": "Barriers for holes were compared with 18 photoemission values from three groups, mostly of simple oxides on GaN. A change of insulator within one group's values was 0.63 eV off, against 1.03 eV for predicting no change, but among the metal oxides alone it was hardly better than predicting no change. Barriers for electrons failed the same check (1.6 eV off, no better than no change), and oxynitrides, the interface's own dipole and the other properties are unchecked.", "properties": {"barrier for holes": {"bar": "missed, with an error in a change of 0.63 eV, where 0.5 was allowed and predicting no change gives 1.03", "least_change_taken_as_resolved": "0.65 eV"}}, "failed": {"barrier for electrons": "an error in a change of 1.63 eV, against a bar of 0.50 and 1.60 for predicting no change"}}, "known_limit": "Against 12 measured cases on GaN and SiC, ten of this method's conduction edges were within about 0.8 eV, as often high as low. MgO's was about 3 eV too low, and that of an oxide of Al and Ti 1.5 eV too high. So a change in the barrier for electrons between insulators was no better than predicting none.", "caveats": ["By our own rule, a cell is partly crystallised if its cations' strongest Bragg peak is over half a perfect crystal's. Glassy ones have 0.15 to 0.4 of it, and some lie between.", "The hybrid's gaps of these glasses can miss those of real films by about 2 eV either way. Silica's is 9.9 eV against a measured 8.9 (Afanas'ev and Stesmans, 2000), and MgO's barriers on GaN are 2.3 eV for holes and 0.1 for electrons, against a measured 1.2 and 2.8 (Supardan and colleagues, 2019)."], "quench_ps": 14.1, "partly_crystallised": false, "strongest_bragg_peak_of_the_cations": 0.163, "barriers_ev": {"electrons": -0.802, "holes": 1.922}, "r2scan_gap_at_one_k_point_ev": 1.264, "largest_force_left_ev_angstrom": 0.129, "structure_from_learned_potential": {"lattice_angstrom": [[9.228, 5.328, 0.0], [-9.228, 5.328, 0.0], [0.0, 0.0, 45.591]], "sites_fractional": [["Si", 0.0012, 0.5033, 0.6009], ["Si", 0.1762, 0.8399, 0.6012], ["Si", 0.9988, 0.9973, 0.6015], ["Si", 0.1698, 0.3379, 0.6014], ["Si", 0.3372, 0.673, 0.6012], ["Si", 0.332, 0.1694, 0.6029], ["Si", 0.5037, 0.5061, 0.6031], ["Si", 0.6719, 0.8427, 0.6014], ["Si", 0.5057, 0.0074, 0.5986], ["Si", 0.6709, 0.339, 0.6], ["Si", 0.8376, 0.6705, 0.6037], ["Si", 0.839, 0.1722, 0.6001], ["C", 0.1694, 0.6696, 0.5876], ["C", 0.3378, 0.0066, 0.5869], ["C", 0.1667, 0.1694, 0.5879], ["C", 0.3367, 0.5049, 0.5878], ["C", 0.503, 0.8378, 0.5868], ["C", 0.5015, 0.3373, 0.5885], ["C", 0.6709, 0.6726, 0.5889], ["C", 0.8361, 0.0047, 0.5865], ["C", 0.6716, 0.1725, 0.5864], ["C", 0.8361, 0.505, 0.587], ["C", 0.0051, 0.8334, 0.5878], ["C", 0.0046, 0.3386, 0.5871], ["Si", 0.1668, 0.667, 0.5461], ["Si", 0.3335, 0.0013, 0.5458], ["Si", 0.1666, 0.1671, 0.5465], ["Si", 0.334, 0.5008, 0.5463], ["Si", 0.5004, 0.8335, 0.5457], ["Si", 0.4999, 0.3341, 0.5466], ["Si", 0.6676, 0.6676, 0.5469], ["Si", 0.8338, 0.0006, 0.5458], ["Si", 0.6675, 0.1677, 0.5453], ["Si", 0.8338, 0.5014, 0.546], ["Si", 0.0006, 0.8328, 0.5465], ["Si", 0.001, 0.3341, 0.5458], ["C", 0.1667, 0.5, 0.5322], ["C", 0.3333, 0.8333, 0.5322], ["C", 0.1667, 1.0, 0.5322], ["C", 0.3333, 0.3333, 0.5322], ["C", 0.5, 0.6667, 0.5322], ["C", 0.5, 0.1667, 0.5322], ["C", 0.6667, 0.5, 0.5322], ["C", 0.8333, 0.8333, 0.5322], ["C", 0.6667, 1.0, 0.5322], ["C", 0.8333, 0.3333, 0.5322], ["C", 0.0, 0.6667, 0.5322], ["C", 0.0, 0.1667, 0.5322], ["Si", 0.1667, 0.5, 0.4906], ["Si", 0.3333, 0.8333, 0.4906], ["Si", 0.1667, 1.0, 0.4906], ["Si", 0.3333, 0.3333, 0.4906], ["Si", 0.5, 0.6667, 0.4906], ["Si", 0.5, 0.1667, 0.4906], ["Si", 0.6667, 0.5, 0.4906], ["Si", 0.8333, 0.8333, 0.4906], ["Si", 0.6667, 1.0, 0.4906], ["Si", 0.8333, 0.3333, 0.4906], ["Si", 0.0, 0.6667, 0.4906], ["Si", 0.0, 0.1667, 0.4906], ["C", 0.1667, 0.6667, 0.4768], ["C", 0.3333, 0.0, 0.4768], ["C", 0.1667, 0.1667, 0.4768], ["C", 0.3333, 0.5, 0.4768], ["C", 0.5, 0.8333, 0.4768], ["C", 0.5, 0.3333, 0.4768], ["C", 0.6667, 0.6667, 0.4768], ["C", 0.8333, 0.0, 0.4768], ["C", 0.6667, 0.1667, 0.4768], ["C", 0.8333, 0.5, 0.4768], ["C", 0.0, 0.8333, 0.4768], ["C", 0.0, 0.3333, 0.4768], ["Si", 0.1667, 0.6667, 0.4354], ["Si", 0.3333, 0.0, 0.4354], ["Si", 0.1667, 0.1667, 0.4354], ["Si", 0.3333, 0.5, 0.4354], ["Si", 0.5, 0.8333, 0.4354], ["Si", 0.5, 0.3333, 0.4354], ["Si", 0.6667, 0.6667, 0.4354], ["Si", 0.8333, 0.0, 0.4354], ["Si", 0.6667, 0.1667, 0.4354], ["Si", 0.8333, 0.5, 0.4354], ["Si", 0.0, 0.8333, 0.4354], ["Si", 0.0, 0.3333, 0.4354], ["C", 1.0, 0.5, 0.4217], ["C", 0.1667, 0.8333, 0.4217], ["C", 0.0, 0.0, 0.4217], ["C", 0.1667, 0.3333, 0.4217], ["C", 0.3333, 0.6667, 0.4217], ["C", 0.3333, 0.1667, 0.4217], ["C", 0.5, 0.5, 0.4217], ["C", 0.6667, 0.8333, 0.4217], ["C", 0.5, 1.0, 0.4217], ["C", 0.6667, 0.3333, 0.4217], ["C", 0.8333, 0.6667, 0.4217], ["C", 0.8333, 0.1667, 0.4217], ["Si", 1.0, 0.5, 0.3802], ["Si", 0.1667, 0.8333, 0.3802], ["Si", 0.0, 0.0, 0.3802], ["Si", 0.1667, 0.3333, 0.3802], ["Si", 0.3333, 0.6667, 0.3802], ["Si", 0.3333, 0.1667, 0.3802], ["Si", 0.5, 0.5, 0.3802], ["Si", 0.6667, 0.8333, 0.3802], ["Si", 0.5, 1.0, 0.3802], ["Si", 0.6667, 0.3333, 0.3802], ["Si", 0.8333, 0.6667, 0.3802], ["Si", 0.8333, 0.1667, 0.3802], ["C", 0.1667, 0.6667, 0.3663], ["C", 0.3333, 0.0, 0.3663], ["C", 0.1667, 0.1667, 0.3663], ["C", 0.3333, 0.5, 0.3663], ["C", 0.5, 0.8333, 0.3663], ["C", 0.5, 0.3333, 0.3663], ["C", 0.6667, 0.6667, 0.3663], ["C", 0.8333, 0.0, 0.3663], ["C", 0.6667, 0.1667, 0.3663], ["C", 0.8333, 0.5, 0.3663], ["C", 0.0, 0.8333, 0.3663], ["C", 0.0, 0.3333, 0.3663], ["H", 0.1667, 0.6667, 0.3429], ["H", 0.3333, 0.0, 0.3429], ["H", 0.1667, 0.1667, 0.3429], ["H", 0.3333, 0.5, 0.3429], ["H", 0.5, 0.8333, 0.3429], ["H", 0.5, 0.3333, 0.3429], ["H", 0.6667, 0.6667, 0.3429], ["H", 0.8333, 0.0, 0.3429], ["H", 0.6667, 0.1667, 0.3429], ["H", 0.8333, 0.5, 0.3429], ["H", 0.0, 0.8333, 0.3429], ["H", 0.0, 0.3333, 0.3429], ["Si", 0.9939, 0.5001, 0.9978], ["Si", 0.1682, 0.8318, 0.0012], ["Si", 0.9938, 0.0036, 0.9985], ["Si", 0.163, 0.335, 0.9997], ["Si", 0.3344, 0.6646, 0.0027], ["Si", 0.3281, 0.1696, 0.9992], ["Si", 0.4976, 0.5021, 0.9984], ["Si", 0.6633, 0.8376, 0.0035], ["Si", 0.4973, 0.9992, 0.999], ["Si", 0.6623, 0.3345, 0.9978], ["Si", 0.8323, 0.6697, 0.0013], ["Si", 0.8291, 0.1671, 0.9991], ["C", 0.1633, 0.6624, 0.0138], ["C", 0.332, 0.0032, 0.0132], ["C", 0.1617, 0.1668, 0.0134], ["C", 0.3322, 0.4981, 0.0146], ["C", 0.4967, 0.835, 0.0157], ["C", 0.4973, 0.3353, 0.0127], ["C", 0.6639, 0.6678, 0.0137], ["C", 0.831, 0.0031, 0.0148], ["C", 0.6633, 0.1681, 0.0125], ["C", 0.8304, 0.5006, 0.0134], ["C", 0.0008, 0.8373, 0.0129], ["C", 0.9956, 0.3351, 0.0126], ["Si", 0.1653, 0.665, 0.0553], ["Si", 0.3335, 0.0012, 0.0549], ["Si", 0.1657, 0.1665, 0.0548], ["Si", 0.3334, 0.4991, 0.0555], ["Si", 0.4995, 0.8342, 0.0561], ["Si", 0.4996, 0.3337, 0.0545], ["Si", 0.6657, 0.666, 0.0554], ["Si", 0.8336, 0.0013, 0.0556], ["Si", 0.666, 0.167, 0.0544], ["Si", 0.833, 0.4995, 0.0549], ["Si", 0.0005, 0.8346, 0.0549], ["Si", 0.9991, 0.3339, 0.0546], ["C", 0.1667, 0.5, 0.0689], ["C", 0.3333, 0.8333, 0.0689], ["C", 0.1667, 1.0, 0.0689], ["C", 0.3333, 0.3333, 0.0689], ["C", 0.5, 0.6667, 0.0689], ["C", 0.5, 0.1667, 0.0689], ["C", 0.6667, 0.5, 0.0689], ["C", 0.8333, 0.8333, 0.0689], ["C", 0.6667, 1.0, 0.0689], ["C", 0.8333, 0.3333, 0.0689], ["C", 0.0, 0.6667, 0.0689], ["C", 0.0, 0.1667, 0.0689], ["Si", 0.1667, 0.5, 0.1105], ["Si", 0.3333, 0.8333, 0.1105], ["Si", 0.1667, 1.0, 0.1105], ["Si", 0.3333, 0.3333, 0.1105], ["Si", 0.5, 0.6667, 0.1105], ["Si", 0.5, 0.1667, 0.1105], ["Si", 0.6667, 0.5, 0.1105], ["Si", 0.8333, 0.8333, 0.1105], ["Si", 0.6667, 1.0, 0.1105], ["Si", 0.8333, 0.3333, 0.1105], ["Si", 0.0, 0.6667, 0.1105], ["Si", 0.0, 0.1667, 0.1105], ["C", 0.1667, 0.6667, 0.1243], ["C", 0.3333, 0.0, 0.1243], ["C", 0.1667, 0.1667, 0.1243], ["C", 0.3333, 0.5, 0.1243], ["C", 0.5, 0.8333, 0.1243], ["C", 0.5, 0.3333, 0.1243], ["C", 0.6667, 0.6667, 0.1243], ["C", 0.8333, 0.0, 0.1243], ["C", 0.6667, 0.1667, 0.1243], ["C", 0.8333, 0.5, 0.1243], ["C", 0.0, 0.8333, 0.1243], ["C", 0.0, 0.3333, 0.1243], ["Si", 0.1667, 0.6667, 0.1657], ["Si", 0.3333, 0.0, 0.1657], ["Si", 0.1667, 0.1667, 0.1657], ["Si", 0.3333, 0.5, 0.1657], ["Si", 0.5, 0.8333, 0.1657], ["Si", 0.5, 0.3333, 0.1657], ["Si", 0.6667, 0.6667, 0.1657], ["Si", 0.8333, 0.0, 0.1657], ["Si", 0.6667, 0.1667, 0.1657], ["Si", 0.8333, 0.5, 0.1657], ["Si", 0.0, 0.8333, 0.1657], ["Si", 0.0, 0.3333, 0.1657], ["C", 1.0, 0.5, 0.1794], ["C", 0.1667, 0.8333, 0.1794], ["C", 0.0, 0.0, 0.1794], ["C", 0.1667, 0.3333, 0.1794], ["C", 0.3333, 0.6667, 0.1794], ["C", 0.3333, 0.1667, 0.1794], ["C", 0.5, 0.5, 0.1794], ["C", 0.6667, 0.8333, 0.1794], ["C", 0.5, 1.0, 0.1794], ["C", 0.6667, 0.3333, 0.1794], ["C", 0.8333, 0.6667, 0.1794], ["C", 0.8333, 0.1667, 0.1794], ["Si", 1.0, 0.5, 0.2209], ["Si", 0.1667, 0.8333, 0.2209], ["Si", 0.0, 0.0, 0.2209], ["Si", 0.1667, 0.3333, 0.2209], ["Si", 0.3333, 0.6667, 0.2209], ["Si", 0.3333, 0.1667, 0.2209], ["Si", 0.5, 0.5, 0.2209], ["Si", 0.6667, 0.8333, 0.2209], ["Si", 0.5, 1.0, 0.2209], ["Si", 0.6667, 0.3333, 0.2209], ["Si", 0.8333, 0.6667, 0.2209], ["Si", 0.8333, 0.1667, 0.2209], ["C", 0.1667, 0.6667, 0.2347], ["C", 0.3333, 0.0, 0.2347], ["C", 0.1667, 0.1667, 0.2347], ["C", 0.3333, 0.5, 0.2347], ["C", 0.5, 0.8333, 0.2347], ["C", 0.5, 0.3333, 0.2347], ["C", 0.6667, 0.6667, 0.2347], ["C", 0.8333, 0.0, 0.2347], ["C", 0.6667, 0.1667, 0.2347], ["C", 0.8333, 0.5, 0.2347], ["C", 0.0, 0.8333, 0.2347], ["C", 0.0, 0.3333, 0.2347], ["H", 0.1667, 0.6667, 0.2582], ["H", 0.3333, 0.0, 0.2582], ["H", 0.1667, 0.1667, 0.2582], ["H", 0.3333, 0.5, 0.2582], ["H", 0.5, 0.8333, 0.2582], ["H", 0.5, 0.3333, 0.2582], ["H", 0.6667, 0.6667, 0.2582], ["H", 0.8333, 0.0, 0.2582], ["H", 0.6667, 0.1667, 0.2582], ["H", 0.8333, 0.5, 0.2582], ["H", 0.0, 0.8333, 0.2582], ["H", 0.0, 0.3333, 0.2582], ["Sr", 0.9301, 0.2332, 0.7267], ["O", 0.837, 0.6642, 0.6393], ["O", 0.6318, 0.1959, 0.8843], ["O", 0.2115, 0.8462, 0.6369], ["O", 0.7129, 0.91, 0.7924], ["Sr", 0.2506, 0.7585, 0.7755], ["Ti", 0.2139, 0.2326, 0.8271], ["O", 0.1813, 0.8145, 0.9656], ["O", 0.2808, 0.1597, 0.7923], ["O", 0.7908, 0.5678, 0.906], ["O", 0.64, 0.5929, 0.8069], ["O", 0.9671, 0.851, 0.8823], ["Ti", 0.0591, 0.6035, 0.8453], ["O", 0.525, 0.9025, 0.8626], ["O", 0.0637, 0.9212, 0.7025], ["Ti", 0.8146, 0.994, 0.9423], ["Ti", 0.3698, 0.5794, 0.7348], ["O", 0.9203, 0.4281, 0.8558], ["O", 0.5618, 0.583, 0.8753], ["O", 0.8096, 0.3619, 0.7539], ["O", 0.2255, 0.0661, 0.9009], ["O", 0.33, 0.9276, 0.693], ["Ti", 0.8062, 0.5098, 0.9446], ["Ti", 0.2636, 0.0216, 0.7203], ["N", 0.2306, 0.6024, 0.8679], ["Ti", 0.3818, 0.862, 0.6575], ["O", 0.9567, 0.6685, 0.7283], ["O", 0.0248, 0.9399, 0.8222], ["O", 0.0838, 0.143, 0.8593], ["N", 0.3415, 0.6833, 0.6399], ["O", 0.3823, 0.53, 0.696], ["Sr", 0.0434, 0.8632, 0.9319], ["Ti", 0.9175, 0.0452, 0.8359], ["Ti", 0.7238, 0.0267, 0.6639], ["O", 0.7546, 0.7808, 0.7278], ["Ti", 0.6956, 0.077, 0.8768], ["O", 0.6647, 0.4602, 0.712], ["Ti", 0.5844, 0.9176, 0.8211], ["O", 0.353, 0.6692, 0.9669], ["N", 0.8412, 0.1876, 0.6378], ["Sr", 0.0203, 0.3509, 0.9211], ["N", 0.7639, 0.093, 0.8379], ["Sr", 0.6745, 0.4162, 0.8586], ["N", 0.422, 0.7045, 0.9117], ["O", 0.8867, 0.642, 0.837], ["Sr", 0.8757, 0.3242, 0.8046], ["O", 0.8363, 0.6711, 0.9651], ["O", 0.4473, 0.7193, 0.812], ["Sr", 0.6903, 0.7097, 0.6744], ["Sr", 0.0315, 0.7028, 0.6716], ["Sr", 0.5197, 0.332, 0.7556], ["N", 0.4798, 0.9781, 0.9617], ["Ti", 0.3717, 0.5545, 0.884], ["O", 0.2, 0.5535, 0.7413], ["Ti", 0.34, 0.5163, 0.6557], ["O", 0.6942, 0.0433, 0.7395], ["O", 0.5828, 0.2804, 0.8091], ["N", 0.6637, 0.3474, 0.9601], ["O", 0.3215, 0.1649, 0.638], ["N", 0.489, 0.5096, 0.9597], ["Sr", 0.5033, 0.301, 0.6722], ["O", 0.2962, 0.8726, 0.911], ["Ti", 0.3303, 0.7959, 0.8778], ["Ti", 0.832, 0.4739, 0.7232], ["Ti", 0.8324, 0.7463, 0.8166], ["O", 0.6778, 0.8668, 0.6371], ["Ti", 0.0625, 0.0178, 0.7826], ["O", 0.9868, 0.4946, 0.6369], ["Ti", 0.4594, 0.5612, 0.8041], ["O", 0.8577, 0.0427, 0.6882], ["O", 0.8237, 0.1561, 0.9631], ["O", 0.9093, 0.8009, 0.7783], ["Ti", 0.6976, 0.8868, 0.7525], ["O", 0.1964, 0.8309, 0.856], ["N", 0.1697, 0.3434, 0.9625], ["O", 0.9553, 0.0268, 0.7511], ["O", 0.1796, 0.3539, 0.638], ["O", 0.275, 0.3869, 0.9055], ["N", 0.7281, 0.802, 0.9179], ["O", 0.3234, 0.1847, 0.9629], ["O", 0.3292, 0.1465, 0.846], ["Ti", 0.1455, 0.9843, 0.8685], ["O", 0.981, 0.974, 0.6358], ["Ti", 0.3404, 0.8147, 0.9459], ["O", 0.513, 0.0086, 0.6352], ["Ti", 0.8296, 0.3326, 0.6574], ["O", 0.4477, 0.0815, 0.7388], ["N", 0.9667, 0.0024, 0.9611], ["Ti", 0.5453, 0.6913, 0.9401], ["O", 0.3049, 0.1975, 0.7111], ["O", 0.4595, 0.9759, 0.8065], ["N", 0.4943, 0.5099, 0.6409], ["O", 0.6551, 0.8475, 0.9672], ["O", 0.0856, 0.5769, 0.8084], ["Sr", 0.471, 0.1489, 0.926], ["Ti", 0.416, 0.1247, 0.8135], ["O", 0.9746, 0.5007, 0.9607], ["Ti", 0.3138, 0.3441, 0.9439], ["N", 0.04, 0.1746, 0.8048], ["Ti", 0.552, 0.03, 0.7117], ["O", 0.7708, 0.8359, 0.8455], ["O", 0.5403, 0.8825, 0.685], ["O", 0.4071, 0.4855, 0.7663], ["O", 0.9266, 0.4337, 0.6934], ["N", 0.6754, 0.1716, 0.6869], ["O", 0.1567, 0.9412, 0.7556], ["Sr", 0.11, 0.1333, 0.6697], ["O", 0.8305, 0.0981, 0.905], ["Ti", 0.947, 0.8349, 0.7352], ["Ti", 0.7588, 0.7222, 0.8867], ["O", 0.6849, 0.3418, 0.6363], ["O", 0.3352, 0.4253, 0.8312], ["O", 0.495, 0.7687, 0.7472]]}, "structure_after_r2scan": {"lattice_angstrom": [[9.228, 5.328, 0.0], [-9.228, 5.328, 0.0], [0.0, 0.0, 45.591]], "sites_fractional": [["Si", 0.9991, 0.4976, 0.6005], ["Si", 0.1747, 0.8361, 0.6009], ["Si", 0.9961, 0.992, 0.6012], ["Si", 0.1696, 0.3337, 0.6012], ["Si", 0.3346, 0.6677, 0.601], ["Si", 0.3322, 0.1661, 0.603], ["Si", 0.5051, 0.5037, 0.6029], ["Si", 0.6696, 0.8385, 0.6001], ["Si", 0.504, 0.003, 0.5985], ["Si", 0.6694, 0.3345, 0.6002], ["Si", 0.8401, 0.6663, 0.6028], ["Si", 0.8376, 0.1679, 0.5996], ["C", 0.1672, 0.6654, 0.5877], ["C", 0.337, 0.0035, 0.587], ["C", 0.1655, 0.165, 0.5883], ["C", 0.3367, 0.5013, 0.5879], ["C", 0.5004, 0.8334, 0.5866], ["C", 0.5011, 0.3343, 0.5887], ["C", 0.672, 0.6698, 0.5888], ["C", 0.8351, 0.0012, 0.5862], ["C", 0.6701, 0.1688, 0.5865], ["C", 0.8346, 0.4998, 0.5869], ["C", 0.0051, 0.831, 0.5874], ["C", 0.0044, 0.3346, 0.587], ["Si", 0.1664, 0.6662, 0.546], ["Si", 0.3334, 0.0009, 0.5458], ["Si", 0.1663, 0.1662, 0.5465], ["Si", 0.334, 0.5003, 0.5462], ["Si", 0.4997, 0.8327, 0.5455], ["Si", 0.4999, 0.3336, 0.5466], ["Si", 0.6678, 0.667, 0.5466], ["Si", 0.8338, 0.0003, 0.5455], ["Si", 0.6672, 0.1671, 0.5453], ["Si", 0.8335, 0.5003, 0.5458], ["Si", 0.001, 0.8325, 0.5462], ["Si", 0.0009, 0.3333, 0.5457], ["C", 0.1667, 0.5, 0.5322], ["C", 0.3333, 0.8333, 0.5322], ["C", 0.1667, 1.0, 0.5322], ["C", 0.3333, 0.3333, 0.5322], ["C", 0.5, 0.6667, 0.5322], ["C", 0.5, 0.1667, 0.5322], ["C", 0.6667, 0.5, 0.5322], ["C", 0.8333, 0.8333, 0.5322], ["C", 0.6667, 1.0, 0.5322], ["C", 0.8333, 0.3333, 0.5322], ["C", 0.0, 0.6667, 0.5322], ["C", 0.0, 0.1667, 0.5322], ["Si", 0.1667, 0.5, 0.4906], ["Si", 0.3333, 0.8333, 0.4906], ["Si", 0.1667, 1.0, 0.4906], ["Si", 0.3333, 0.3333, 0.4906], ["Si", 0.5, 0.6667, 0.4906], ["Si", 0.5, 0.1667, 0.4906], ["Si", 0.6667, 0.5, 0.4906], ["Si", 0.8333, 0.8333, 0.4906], ["Si", 0.6667, 1.0, 0.4906], ["Si", 0.8333, 0.3333, 0.4906], ["Si", 0.0, 0.6667, 0.4906], ["Si", 0.0, 0.1667, 0.4906], ["C", 0.1667, 0.6667, 0.4768], ["C", 0.3333, 0.0, 0.4768], ["C", 0.1667, 0.1667, 0.4768], ["C", 0.3333, 0.5, 0.4768], ["C", 0.5, 0.8333, 0.4768], ["C", 0.5, 0.3333, 0.4768], ["C", 0.6667, 0.6667, 0.4768], ["C", 0.8333, 0.0, 0.4768], ["C", 0.6667, 0.1667, 0.4768], ["C", 0.8333, 0.5, 0.4768], ["C", 0.0, 0.8333, 0.4768], ["C", 0.0, 0.3333, 0.4768], ["Si", 0.1667, 0.6667, 0.4354], ["Si", 0.3333, 0.0, 0.4354], ["Si", 0.1667, 0.1667, 0.4354], ["Si", 0.3333, 0.5, 0.4354], ["Si", 0.5, 0.8333, 0.4354], ["Si", 0.5, 0.3333, 0.4354], ["Si", 0.6667, 0.6667, 0.4354], ["Si", 0.8333, 0.0, 0.4354], ["Si", 0.6667, 0.1667, 0.4354], ["Si", 0.8333, 0.5, 0.4354], ["Si", 0.0, 0.8333, 0.4354], ["Si", 0.0, 0.3333, 0.4354], ["C", 1.0, 0.5, 0.4217], ["C", 0.1667, 0.8333, 0.4217], ["C", 0.0, 0.0, 0.4217], ["C", 0.1667, 0.3333, 0.4217], ["C", 0.3333, 0.6667, 0.4217], ["C", 0.3333, 0.1667, 0.4217], ["C", 0.5, 0.5, 0.4217], ["C", 0.6667, 0.8333, 0.4217], ["C", 0.5, 1.0, 0.4217], ["C", 0.6667, 0.3333, 0.4217], ["C", 0.8333, 0.6667, 0.4217], ["C", 0.8333, 0.1667, 0.4217], ["Si", 1.0, 0.5, 0.3802], ["Si", 0.1667, 0.8333, 0.3802], ["Si", 0.0, 0.0, 0.3802], ["Si", 0.1667, 0.3333, 0.3802], ["Si", 0.3333, 0.6667, 0.3802], ["Si", 0.3333, 0.1667, 0.3802], ["Si", 0.5, 0.5, 0.3802], ["Si", 0.6667, 0.8333, 0.3802], ["Si", 0.5, 1.0, 0.3802], ["Si", 0.6667, 0.3333, 0.3802], ["Si", 0.8333, 0.6667, 0.3802], ["Si", 0.8333, 0.1667, 0.3802], ["C", 0.1667, 0.6667, 0.3663], ["C", 0.3333, 0.0, 0.3663], ["C", 0.1667, 0.1667, 0.3663], ["C", 0.3333, 0.5, 0.3663], ["C", 0.5, 0.8333, 0.3663], ["C", 0.5, 0.3333, 0.3663], ["C", 0.6667, 0.6667, 0.3663], ["C", 0.8333, 0.0, 0.3663], ["C", 0.6667, 0.1667, 0.3663], ["C", 0.8333, 0.5, 0.3663], ["C", 0.0, 0.8333, 0.3663], ["C", 0.0, 0.3333, 0.3663], ["H", 0.1667, 0.6667, 0.3429], ["H", 0.3333, 0.0, 0.3429], ["H", 0.1667, 0.1667, 0.3429], ["H", 0.3333, 0.5, 0.3429], ["H", 0.5, 0.8333, 0.3429], ["H", 0.5, 0.3333, 0.3429], ["H", 0.6667, 0.6667, 0.3429], ["H", 0.8333, 0.0, 0.3429], ["H", 0.6667, 0.1667, 0.3429], ["H", 0.8333, 0.5, 0.3429], ["H", 0.0, 0.8333, 0.3429], ["H", 0.0, 0.3333, 0.3429], ["Si", 0.9953, 0.4974, 0.9981], ["Si", 0.1665, 0.832, 0.0012], ["Si", 0.9939, 0.0008, 0.9989], ["Si", 0.1636, 0.3332, 0.9992], ["Si", 0.336, 0.6639, 0.0021], ["Si", 0.3292, 0.1668, 0.9997], ["Si", 0.4987, 0.4994, 0.9995], ["Si", 0.6629, 0.8346, 0.0032], ["Si", 0.4972, 0.9988, 0.0003], ["Si", 0.6614, 0.3297, 0.9983], ["Si", 0.8309, 0.6653, 0.0015], ["Si", 0.8289, 0.1642, 0.999], ["C", 0.1648, 0.6626, 0.0131], ["C", 0.3309, 0.0011, 0.0139], ["C", 0.1624, 0.1655, 0.0132], ["C", 0.332, 0.4971, 0.0143], ["C", 0.4972, 0.8332, 0.0156], ["C", 0.4976, 0.3324, 0.0132], ["C", 0.6646, 0.6665, 0.014], ["C", 0.8305, 0.0006, 0.0146], ["C", 0.6646, 0.1661, 0.0131], ["C", 0.8307, 0.4976, 0.0135], ["C", 0.999, 0.8342, 0.0131], ["C", 0.9962, 0.3325, 0.0124], ["Si", 0.1658, 0.665, 0.0551], ["Si", 0.3331, 0.0008, 0.0552], ["Si", 0.1657, 0.1662, 0.0548], ["Si", 0.3331, 0.499, 0.0554], ["Si", 0.4996, 0.8337, 0.0561], ["Si", 0.4997, 0.3332, 0.0548], ["Si", 0.6658, 0.666, 0.0555], ["Si", 0.8333, 0.0007, 0.0556], ["Si", 0.6664, 0.1667, 0.0548], ["Si", 0.8328, 0.4988, 0.055], ["Si", 0.0002, 0.8341, 0.055], ["Si", 0.9991, 0.3332, 0.0545], ["C", 0.1667, 0.5, 0.0689], ["C", 0.3333, 0.8333, 0.0689], ["C", 0.1667, 1.0, 0.0689], ["C", 0.3333, 0.3333, 0.0689], ["C", 0.5, 0.6667, 0.0689], ["C", 0.5, 0.1667, 0.0689], ["C", 0.6667, 0.5, 0.0689], ["C", 0.8333, 0.8333, 0.0689], ["C", 0.6667, 1.0, 0.0689], ["C", 0.8333, 0.3333, 0.0689], ["C", 0.0, 0.6667, 0.0689], ["C", 0.0, 0.1667, 0.0689], ["Si", 0.1667, 0.5, 0.1105], ["Si", 0.3333, 0.8333, 0.1105], ["Si", 0.1667, 1.0, 0.1105], ["Si", 0.3333, 0.3333, 0.1105], ["Si", 0.5, 0.6667, 0.1105], ["Si", 0.5, 0.1667, 0.1105], ["Si", 0.6667, 0.5, 0.1105], ["Si", 0.8333, 0.8333, 0.1105], ["Si", 0.6667, 1.0, 0.1105], ["Si", 0.8333, 0.3333, 0.1105], ["Si", 0.0, 0.6667, 0.1105], ["Si", 0.0, 0.1667, 0.1105], ["C", 0.1667, 0.6667, 0.1243], ["C", 0.3333, 0.0, 0.1243], ["C", 0.1667, 0.1667, 0.1243], ["C", 0.3333, 0.5, 0.1243], ["C", 0.5, 0.8333, 0.1243], ["C", 0.5, 0.3333, 0.1243], ["C", 0.6667, 0.6667, 0.1243], ["C", 0.8333, 0.0, 0.1243], ["C", 0.6667, 0.1667, 0.1243], ["C", 0.8333, 0.5, 0.1243], ["C", 0.0, 0.8333, 0.1243], ["C", 0.0, 0.3333, 0.1243], ["Si", 0.1667, 0.6667, 0.1657], ["Si", 0.3333, 0.0, 0.1657], ["Si", 0.1667, 0.1667, 0.1657], ["Si", 0.3333, 0.5, 0.1657], ["Si", 0.5, 0.8333, 0.1657], ["Si", 0.5, 0.3333, 0.1657], ["Si", 0.6667, 0.6667, 0.1657], ["Si", 0.8333, 0.0, 0.1657], ["Si", 0.6667, 0.1667, 0.1657], ["Si", 0.8333, 0.5, 0.1657], ["Si", 0.0, 0.8333, 0.1657], ["Si", 0.0, 0.3333, 0.1657], ["C", 1.0, 0.5, 0.1794], ["C", 0.1667, 0.8333, 0.1794], ["C", 0.0, 0.0, 0.1794], ["C", 0.1667, 0.3333, 0.1794], ["C", 0.3333, 0.6667, 0.1794], ["C", 0.3333, 0.1667, 0.1794], ["C", 0.5, 0.5, 0.1794], ["C", 0.6667, 0.8333, 0.1794], ["C", 0.5, 1.0, 0.1794], ["C", 0.6667, 0.3333, 0.1794], ["C", 0.8333, 0.6667, 0.1794], ["C", 0.8333, 0.1667, 0.1794], ["Si", 1.0, 0.5, 0.2209], ["Si", 0.1667, 0.8333, 0.2209], ["Si", 0.0, 0.0, 0.2209], ["Si", 0.1667, 0.3333, 0.2209], ["Si", 0.3333, 0.6667, 0.2209], ["Si", 0.3333, 0.1667, 0.2209], ["Si", 0.5, 0.5, 0.2209], ["Si", 0.6667, 0.8333, 0.2209], ["Si", 0.5, 1.0, 0.2209], ["Si", 0.6667, 0.3333, 0.2209], ["Si", 0.8333, 0.6667, 0.2209], ["Si", 0.8333, 0.1667, 0.2209], ["C", 0.1667, 0.6667, 0.2347], ["C", 0.3333, 0.0, 0.2347], ["C", 0.1667, 0.1667, 0.2347], ["C", 0.3333, 0.5, 0.2347], ["C", 0.5, 0.8333, 0.2347], ["C", 0.5, 0.3333, 0.2347], ["C", 0.6667, 0.6667, 0.2347], ["C", 0.8333, 0.0, 0.2347], ["C", 0.6667, 0.1667, 0.2347], ["C", 0.8333, 0.5, 0.2347], ["C", 0.0, 0.8333, 0.2347], ["C", 0.0, 0.3333, 0.2347], ["H", 0.1667, 0.6667, 0.2582], ["H", 0.3333, 0.0, 0.2582], ["H", 0.1667, 0.1667, 0.2582], ["H", 0.3333, 0.5, 0.2582], ["H", 0.5, 0.8333, 0.2582], ["H", 0.5, 0.3333, 0.2582], ["H", 0.6667, 0.6667, 0.2582], ["H", 0.8333, 0.0, 0.2582], ["H", 0.6667, 0.1667, 0.2582], ["H", 0.8333, 0.5, 0.2582], ["H", 0.0, 0.8333, 0.2582], ["H", 0.0, 0.3333, 0.2582], ["Sr", 0.9198, 0.1878, 0.7272], ["O", 0.8489, 0.6575, 0.6384], ["O", 0.6317, 0.1578, 0.8819], ["O", 0.209, 0.8404, 0.6367], ["O", 0.6892, 0.8557, 0.7871], ["Sr", 0.1752, 0.6704, 0.7657], ["Ti", 0.2246, 0.1749, 0.8294], ["O", 0.1763, 0.8229, 0.9651], ["O", 0.2913, 0.1087, 0.7942], ["O", 0.7946, 0.5429, 0.9067], ["O", 0.6516, 0.5341, 0.8064], ["O", 0.9574, 0.8113, 0.8807], ["Ti", 0.08, 0.5551, 0.8461], ["O", 0.5379, 0.8563, 0.864], ["O", 0.046, 0.8882, 0.7017], ["Ti", 0.8132, 0.9848, 0.943], ["Ti", 0.3392, 0.501, 0.7362], ["O", 0.9331, 0.3845, 0.8583], ["O", 0.5713, 0.5322, 0.873], ["O", 0.8203, 0.3347, 0.7554], ["O", 0.2209, 0.9935, 0.9021], ["O", 0.3182, 0.8995, 0.6935], ["Ti", 0.8066, 0.495, 0.9458], ["Ti", 0.2605, 0.0005, 0.7196], ["N", 0.2409, 0.5427, 0.8659], ["Ti", 0.3765, 0.8509, 0.6566], ["O", 0.9652, 0.6423, 0.7304], ["O", 0.0356, 0.8912, 0.8237], ["O", 0.0996, 0.0958, 0.8618], ["N", 0.3358, 0.6729, 0.64], ["O", 0.358, 0.4784, 0.6964], ["Sr", 0.0146, 0.8404, 0.9321], ["Ti", 0.9334, 0.9977, 0.8395], ["Ti", 0.7158, 0.0159, 0.6626], ["O", 0.7457, 0.7573, 0.7285], ["Ti", 0.6991, 0.0398, 0.8764], ["O", 0.671, 0.4312, 0.7156], ["Ti", 0.5978, 0.865, 0.8219], ["O", 0.3584, 0.673, 0.9657], ["N", 0.8389, 0.1791, 0.6377], ["Sr", 0.023, 0.3344, 0.9187], ["N", 0.7754, 0.044, 0.8384], ["Sr", 0.695, 0.3842, 0.8574], ["N", 0.419, 0.636, 0.9081], ["O", 0.905, 0.5983, 0.8349], ["Sr", 0.8919, 0.2758, 0.8059], ["O", 0.8297, 0.6575, 0.9655], ["O", 0.4681, 0.6628, 0.8184], ["Sr", 0.7345, 0.7387, 0.6705], ["Sr", 0.0364, 0.68, 0.6713], ["Sr", 0.5514, 0.3073, 0.7614], ["N", 0.4807, 0.9827, 0.9631], ["Ti", 0.3751, 0.4864, 0.8808], ["O", 0.1597, 0.4441, 0.7432], ["Ti", 0.3422, 0.5077, 0.6559], ["O", 0.6701, 0.9948, 0.738], ["O", 0.5922, 0.2245, 0.8116], ["N", 0.661, 0.3342, 0.9604], ["O", 0.3243, 0.1626, 0.6384], ["N", 0.4934, 0.5037, 0.9609], ["Sr", 0.5019, 0.3052, 0.6737], ["O", 0.3624, 0.8623, 0.9101], ["Ti", 0.3518, 0.7371, 0.8805], ["Ti", 0.84, 0.4469, 0.7242], ["Ti", 0.8436, 0.6994, 0.816], ["O", 0.6712, 0.8605, 0.6358], ["Ti", 0.074, 0.976, 0.7832], ["O", 0.9824, 0.4815, 0.6365], ["Ti", 0.4707, 0.5073, 0.8068], ["O", 0.8456, 0.0149, 0.6865], ["O", 0.8225, 0.1483, 0.9628], ["O", 0.9173, 0.7668, 0.7783], ["Ti", 0.6371, 0.8202, 0.7494], ["O", 0.1913, 0.7613, 0.8624], ["N", 0.1721, 0.3402, 0.9617], ["O", 0.9856, 0.0044, 0.7517], ["O", 0.1825, 0.3478, 0.638], ["O", 0.2832, 0.3262, 0.9047], ["N", 0.7258, 0.7794, 0.917], ["O", 0.3279, 0.1799, 0.9633], ["O", 0.3303, 0.0766, 0.8474], ["Ti", 0.1491, 0.9171, 0.8689], ["O", 0.971, 0.9628, 0.6355], ["Ti", 0.3377, 0.8216, 0.9486], ["O", 0.5107, 0.0009, 0.6351], ["Ti", 0.8266, 0.3219, 0.6573], ["O", 0.4469, 0.072, 0.737], ["N", 0.966, 0.9966, 0.9614], ["Ti", 0.5424, 0.6748, 0.9404], ["O", 0.2889, 0.1701, 0.7092], ["O", 0.4656, 0.919, 0.8088], ["N", 0.5001, 0.5116, 0.6411], ["O", 0.654, 0.8391, 0.9667], ["O", 0.0978, 0.5253, 0.8085], ["Sr", 0.4736, 0.1387, 0.9235], ["Ti", 0.4254, 0.0669, 0.8148], ["O", 0.9782, 0.4952, 0.961], ["Ti", 0.319, 0.3355, 0.945], ["N", 0.0491, 0.124, 0.808], ["Ti", 0.5448, 0.0124, 0.7105], ["O", 0.7689, 0.7884, 0.8418], ["O", 0.534, 0.8681, 0.6841], ["O", 0.4129, 0.4418, 0.7684], ["O", 0.9315, 0.4134, 0.6934], ["N", 0.674, 0.1579, 0.6871], ["O", 0.1605, 0.9023, 0.7542], ["Sr", 0.1109, 0.1224, 0.6685], ["O", 0.8387, 0.079, 0.9048], ["Ti", 0.9419, 0.8108, 0.7351], ["Ti", 0.7528, 0.6874, 0.8867], ["O", 0.6814, 0.3337, 0.6368], ["O", 0.3498, 0.3675, 0.8343], ["O", 0.4355, 0.6985, 0.7454]]}, "definitions": "The barrier for holes is the channel's valence edge less the insulator's, and that for electrons is the insulator's conduction edge less the channel's. By our own rule, the glass's valence edge passes over one filled level for every 20 anions, which in oxides usually puts it 0.2 to 0.7 eV under the highest, and with nitrogen can put it further. Its conduction edge passes over up to as many empty levels that are spread over fewer than ten atoms.", "run_times": ["r²SCAN and HSE06 on the channel's crystal (8 atoms): 8 s on 16 vCPUs (Intel Xeon).", "melt, quench and vibrations of the glass with PET-MAD, 6 runs (102 atoms): 1,636 to 1,842 s each on 4 vCPUs (AMD EPYC).", "r²SCAN relaxation of the glass in the DFT code, 6 runs (102 atoms): 152 to 692 s each on 16 vCPUs (AMD EPYC, Intel Xeon).", "levels of the glass in the DFT code, once with HSE06 and twice with dielectric-dependent PBE0, 6 runs (102 atoms): 375 to 669 s each on 16 vCPUs (Intel Xeon).", "melt and quench of the insulator on the channel with PET-MAD, 10 runs (281 atoms): 1,233 to 2,043 s each on 16 vCPUs (AMD EPYC).", "r²SCAN relaxation of the stack in the DFT code, 10 runs (377 atoms): 285 to 644 s each on 16 vCPUs (AMD EPYC, Intel Xeon)."]}